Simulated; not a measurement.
{"formula": "KNiUS4", "space_group": "P2_1/m", "property": "orbital make-up of the electronic states", "method": {"name": "r²SCAN, with Löwdin's projections of the states", "program": "our DFT code", "known_error": "In our tests on 61 crystals, our DFT code and VASP agreed within 0.05 eV on a centre and 1 point on a share nine times in ten, but another choice of orbitals often changes a share by 10 to 60% of itself, and typically moves a centre by 0.1 eV, or by 0.3 for an early metal's d and 0.7 for a metal's p."}, "notes": ["Our DFT code projects the states on free atoms' orbitals, made orthogonal by Löwdin's method, and our own script averages over energy, so counts and shares are approximate.", "A shell's centre is the mean energy of the middle 80% of its filled states, over all its element's atoms, and its marks are the means around their 10% and 90% points. Its count includes its share of the bonds, so a formally empty shell has one too.", "Energies are from the Fermi level, and states are counted down to −12 eV, or −17 for K 3p, U 6d and S 3p. A shell may have gaps between its marks, so its centre is a mean and needn't be a level. Weight in a distant band can pull a mark far out, and the centre too.", "In reality the 5f states of U are much changed by spin–orbit coupling and by correlation, which are left out, so their figures are only a rough guide.", "Densities of states are of both spins, and are converged to about 5%, except beside narrow peaks and in dips. Those at the Fermi level are averaged over about 0.1 eV, so beside a steep edge they take in its tail.", "The empty d shell of K isn't projected on, though those of Ca, Sr and Ba are. So the other atoms' figures take in part of that weight, and can read up to about a fifth higher than they would beside one of those three.", "The rest of the states lies in shells that aren't named, such as most elements' outer s, or in no orbital, as between the atoms. Most metals' empty p shells aren't projected on, so their neighbours' counts and shares take in part of that weight.", "The d shell of U is wide enough to take in part of the neighbours' states, so its weight in the filled states and at the Fermi level can be too high.", "The remaining notes are on the crystal's structure and ground state.", "A partly filled 5f shell has several states in r²SCAN, and a calculation can end in one that is up to 0.1 eV per atom above the lowest, with another gap and another ranking of the magnetic orders.", "The ground state's moments on uranium are the spins alone, without the orbital moments that spin–orbit coupling brings. The real moments on uranium, and their order, may be quite different, or they may vanish.", "r²SCAN puts the filled 5f levels of uranium too high and the empty ones too low, which can close a gap.", "r²SCAN can give a metal moments that are too large, or that the real one lacks, and can choose the wrong order."], "caution": "The crystal's structure or ground state is in some doubt; see the notes after the results.", "values": {"filled_shells": {"K 3p": {"electrons_per_atom": 6.0, "centre_eV": -13.74, "lower_mark_eV": -13.9, "upper_mark_eV": -13.4}, "Ni 3d": {"electrons_per_atom": 8.5, "centre_eV": -2.65, "lower_mark_eV": -4.5, "upper_mark_eV": -0.8}, "U 6d": {"electrons_per_atom": 2.5, "centre_eV": null, "lower_mark_eV": null, "upper_mark_eV": -1.5}, "U 5f": {"electrons_per_atom": 2.8, "centre_eV": -0.93, "lower_mark_eV": -3.0, "upper_mark_eV": -0.2}, "S 3p": {"electrons_per_atom": 4.5, "centre_eV": -3.04, "lower_mark_eV": -5.0, "upper_mark_eV": -1.0}}, "states_at_the_fermi_level_per_eV_per_atom": 0.2, "mean_states_per_eV_per_atom_in_ranges_from_the_fermi_level": {"−1.5 to 0 eV": 0.8, "−0.3 to 0 eV": 0.36, "0 to 0.3 eV": 0.34, "0 to 1.5 eV": 0.66}, "shares_at_the_fermi_level_percent": {"U 5f": 57, "S 3p": 21, "Ni 3d": 17, "U 6d": 2, "the rest": 3}, "states_at_the_fermi_level_per_eV_per_atom_of_its_element": {"Ni 3d": 0.23, "U 6d": 0.033, "U 5f": 0.79, "S 3p": 0.072}}, "structure": {"cell": {"a": 6.579, "b": 5.832, "c": 8.732, "beta": 107.47}, "sites": [["K", "2e", 0.2389, 0.25, 0.4419], ["Ni", "2e", 0.7263, 0.25, 0.821], ["U", "2e", 0.2408, 0.25, 0.9433], ["S", "2e", 0.9195, 0.25, 0.0753], ["S", "2e", 0.9423, 0.25, 0.6713], ["S", "4f", 0.482, 0.5084, 0.7926]], "relaxed_in": "r²SCAN", "starting_structure": "a calculated one from the Alexandria database"}, "ground_state": {"method": "r²SCAN", "program": "our DFT code", "energy_above_hull_meV_per_atom": 82, "magnetic_order": "antiferromagnetic"}, "notes_on_the_results": {"notes": ["Part of U 6d lies far down, among the s bands, which pull its lower mark down to −12.9 eV, and can pull its centre too, which comes out at −5.11 eV, so neither is given as a value.", "Within 1.5 eV of the Fermi level the density of states, per eV and atom and averaged over about 0.1 eV, is highest (1.20) at −0.65 eV. It stays above half of that from −1.68 to −0.33 eV, which reaches beyond those 1.5 eV. Within 1.5 eV of the Fermi level it is lowest (0.18) at +0.05 eV.", "The remaining notes are on the crystal's structure and ground state.", "The ground state's bands, in r²SCAN, touch or overlap only slightly, and that functional can close a real gap."]}, "run_times": {"this_property": ["Our DFT code, r²SCAN single point with density of states (14 atoms, 180 k-points, 968-point k-mesh for the density of states, spin-polarised): 6.4 min on 16 vCPUs (Intel Xeon)."]}}